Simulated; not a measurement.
{"formula": "CrSi2", "space_group": "P6_222", "property": "core-level shift in X-ray photoemission", "of": {"line": "Si 2p", "reference": "silicon, in space group 227"}, "method": {"name": "r²SCAN without spin–orbit coupling, with a core electron taken out of one atom in a supercell of 72 atoms, and the valence electrons relaxed (ΔSCF). Our own script subtracts the reference crystal's result", "program": "VASP 6.6.1, with our DFT code and pydefect 0.10.1 for a charged supercell's images", "known_error": "In our tests on 31 lines of mostly covalent crystals with a gap and no oxygen or halogen, it missed the measured shifts by 0.3 eV on average, usually too high, and by about 0.9 in diamond, AlN and ZnS, while in ionic oxides most shifts were about 1 eV too high."}, "notes": ["The hole leaves the supercell charged. The screening part includes a correction of +0.07 eV for its periodic images, with the electrons' permittivity of 23.8 to 28.3 that our DFT code gives in r²SCAN.", "Counted from the valence band's top, as the known error's measurements of such crystals are too, a shift tells as much of that top as of the atom's charge. Counted from the Fermi level, as most spectra are, the line would lie higher by up to that top's real distance from the conduction band. The top is r²SCAN's, whose error differs between kinds of state, so a small shift between two crystals with unlike tops may be the functional's.", "The reference is counted from its valence band's top, so the shift is higher than it would be from its Fermi level, by up to its gap. The reference's hole is corrected for its periodic images, and that is subtracted with it.", "A positive shift is a higher binding energy than the reference's. The initial-state part is from the level's depth in the ground state, and the screening part is positive where the hole is screened less well than in the reference. Satellites, vibrations and surfaces are left out.", "The level's depth is from the crystal's own cell, and the screening part from two runs of the supercell with the same settings, with the hole and without. There the hole's atom is a species of its own, and the others may have softer PAW files.", "The reference was calculated at its measured structure.", "The remaining notes are on the crystal's structure and ground state.", "A real form can lie above another if it is made at high pressure or temperature. DFT can also misrank two forms, as r²SCAN puts rutile above anatase, and hcp Co above bcc.", "r²SCAN puts the magnetic metals Cr, Fe and Co too low in energy beside many of their compounds, so one that has been made can seem unstable, most of all where that element is among its competing phases.", "In an intermetallic compound, boride, carbide or silicide of a transition metal, the gap in r²SCAN can be too wide as well as too narrow."], "caution": "The crystal's structure or ground state is in some doubt; see the notes after the results.", "structure": {"cell": {"a": 4.365, "c": 6.314}, "sites": [["Cr", "3c", 0.5, 0, 0], ["Si", "6i", 0.1662, 0.3324, 0]], "relaxed_in": "r²SCAN", "starting_structure": "a measured one from the Crystallography Open Database"}, "values": {"binding_energy_from_the_valence_band_top_eV": 99.6, "binding_energy_shift_eV": 0.81, "initial_state_part_eV": 0.93, "screening_part_eV": -0.11, "counted_from": "the valence band's top", "reference_counted_from": "the valence band's top"}, "ground_state": {"method": "r²SCAN", "program": "our DFT code", "energy_above_hull_meV_per_atom": 21, "magnetic_order": "none"}, "notes_on_the_results": {"notes": ["The remaining notes are on the crystal's structure and ground state.", "The crystal lies 21 meV per atom above another structure of this formula, one from the Materials Project in space group I4/mmm."]}, "run_times": {"this_property": ["Our DFT code, r²SCAN DFPT permittivity and Born charges with their ground state (9 atoms, 384 k-points, further k-points of its own for the field's response): 17 s on 16 vCPUs (AMD EPYC).", "Our DFT code, r²SCAN DFPT permittivity and Born charges with their ground state (2 atoms, 9×9×9 k-mesh, further k-points of its own for the field's response): 3 s on 4 vCPUs (AMD EPYC).", "pydefect, image-charge correction, 2 runs: 2 s each on 4 vCPUs.", "Its runs, timed or not, include those on its reference."]}}